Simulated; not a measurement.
{"formula": "InGa3O6", "space_group": "P-1", "property": "core-level binding energy in X-ray photoemission", "of": {"line": "Ga 2p3/2"}, "method": {"name": "HSE06 without the valence electrons' spin–orbit coupling, with a core electron taken out of one atom in a supercell of 80 atoms, and the valence electrons relaxed (ΔSCF)", "program": "dft", "known_error": "In our tests without moments, this calculation in HSE06 put 15 measured lines of elements past Ti too low by 0.4 to 2.8 eV, so only differences between one element's crystals should be set against measurements."}, "notes": ["The hole leaves the supercell charged. The DFT code adds 0.55 eV for its periodic images, with the electrons' permittivity of 3.7 to 3.9 that it gives in r²SCAN.", "Counted from the valence band's top, an energy tells as much of that top as of the atom's charge, and a spectrum that is counted from the Fermi level would lie higher.", "The sites of Ga are numbered as the structure lists them, and a value without a site is the mean over its atoms.", "The energies are the calculation's own, with no measured line to set their scale. In the supercell, the DFT code's search for a lower state of the electrons was off. Satellites, vibrations and surfaces are left out.", "The remaining notes are on the crystal's structure and ground state.", "The gap in r²SCAN is typically 20 to 30% too narrow, by our tests."], "structure": {"cell": {"a": 6.289, "b": 6.498, "c": 6.677, "alpha": 72, "beta": 61.95, "gamma": 75.79}, "sites": [["In", "2i", 0.0768, 0.3118, 0.195], ["Ga", "2i", 0.1081, 0.1729, 0.7089], ["Ga", "2i", 0.4052, 0.8117, 0.2941], ["Ga", "2i", 0.4222, 0.6883, 0.8169], ["O", "2i", 0.0628, 0.6664, 0.0614], ["O", "2i", 0.1295, 0.9665, 0.2635], ["O", "2i", 0.2392, 0.3233, 0.4042], ["O", "2i", 0.3013, 0.6778, 0.6035], ["O", "2i", 0.3683, 0.0101, 0.7688], ["O", "2i", 0.4555, 0.3527, 0.9321]], "relaxed_in": "r²SCAN", "starting_structure": "an ordered model of a disordered alloy, made by putting other elements into a structure from the Materials Project or the Crystallography Open Database and relaxing it with the learned potential PET-OMat"}, "values": {"binding_energy_from_the_valence_band_top_eV": 1111.83, "binding_energy_from_the_valence_band_top_by_site_eV": {"Ga1": 1111.85, "Ga2": 1111.86, "Ga3": 1111.79}, "counted_from": "the valence band's top"}, "ground_state": {"method": "r²SCAN", "program": "dft", "energy_above_hull_meV_per_atom": 12, "magnetic_order": "none"}, "notes_on_the_results": {"notes": ["The same calculation in plain r²SCAN gives a mean of 1118.06 eV. Part of that difference is the core's own, and alike in all of the element's crystals."]}, "run_times": {"this_property": ["HSE06 single point (20 atoms, 32 k-points): 26 s on 16 vCPUs (AMD EPYC).", "r²SCAN DFPT permittivity and Born charges with their ground state (20 atoms, 100 k-points, further k-points of its own for the field's response): 68 s on 16 vCPUs (AMD EPYC).", "pydefect, image-charge correction: 2 s on 4 vCPUs (Intel Xeon).", "HSE06 ΔSCF core-level binding energy from a ground state and a spin-polarised core-hole run, 3 runs (80 atoms, 8 k-points): 54 to 57 min each on 32 vCPUs (AMD EPYC), summing to 2.8 h.", "r²SCAN single point (20 atoms, 32 k-points): 12 s on 4 vCPUs (AMD EPYC).", "r²SCAN ΔSCF core-level binding energy from a ground state and a spin-polarised core-hole run, 3 runs (80 atoms, 8 k-points): 1.8 to 2.3 min each on 16 vCPUs (AMD EPYC), summing to 6.3 min.", "Together these used 92 vCPU-hours."]}}